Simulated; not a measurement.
{"formula": "CsLaSn2Br8", "space_group": "P-1", "property": "Bader charges", "method": {"name": "r²SCAN+rVV10, with Bader's analysis of the density", "program": "our DFT code", "known_error": "In our tests on over 100 crystals, our DFT code's and VASP's mean charges of an element differed by 0.01 e in the median, and by about 0.3 e at most, in perchlorates, where our DFT code's match a calculation with all the electrons."}, "notes": ["Sites are numbered by element in the order of the structure's list, and are given only where an element's atoms differ by 0.05 e or more.", "A Bader charge is not an oxidation state: in a salt it's usually smaller, and in an alloy it also counts how the atoms share the space.", "Our own script averages the atoms' charges, and gives any maximum of the density on a bond between two like atoms of a non-metal or metalloid to those atoms.", "The values leave out spin–orbit coupling.", "The remaining notes are on the crystal's structure and ground state.", "The gap of a halide in r²SCAN+rVV10 is typically 25 to 35% too narrow, by our tests."], "caution": "The crystal's structure or ground state is in some doubt; see the notes after the results.", "values": {"mean_charges_e": {"Cs": 0.86, "La": 2.02, "Sn": 1.19, "Br": -0.66}, "charges_of_unlike_sites_e": {"Br1": -0.64, "Br2": -0.68, "Br3": -0.68, "Br4": -0.63}, "mean_basin_volumes_Å3": {"Cs": 39.4, "La": 22.0, "Sn": 27.6, "Br": 39.9}}, "structure": {"cell": {"a": 6.657, "b": 6.994, "c": 9.921, "alpha": 80.26, "beta": 82.95, "gamma": 89.51}, "sites": [["Cs", "1a", 0, 0, 0], ["La", "1b", 0, 0, 0.5], ["Sn", "2i", 0.5082, 0.521, 0.2422], ["Br", "2i", 0.2548, 0.3593, 0.4785], ["Br", "2i", 0.272, 0.8771, 0.2793], ["Br", "2i", 0.2616, 0.8405, 0.7076], ["Br", "2i", 0.2344, 0.4368, 0.0847]], "relaxed_in": "r²SCAN+rVV10", "starting_structure": "a calculated one from the Alexandria database"}, "ground_state": {"method": "r²SCAN+rVV10", "program": "our DFT code", "energy_above_hull_meV_per_atom": 99, "magnetic_order": "none"}, "notes_on_the_results": {"notes": ["The basins leave out 4% of the cell, where the density is under 0.001 electrons per bohr³.", "The remaining notes are on the crystal's structure and ground state.", "The crystal's relaxation moved far from the starting structure."]}, "run_times": {"this_property": ["Our DFT code, r²SCAN+rVV10 single point with Bader charges (12 atoms, 96 k-points): 21 s on 16 vCPUs (Intel Xeon)."]}}